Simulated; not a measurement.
{"formula": "NaHoSe2", "space_group": "R-3m", "property": "electric field gradients and quadrupole couplings", "method": {"name": "r²SCAN+rVV10", "program": "our DFT code", "known_error": "In our tests on 74 crystals, 83 quadrupole couplings of various elements lay typically 10% from the measured ones, and within 25% four times in five, though small ones can be far off."}, "notes": ["The gradients are for atoms at rest. Vzz is the tensor's principal value of largest size. A coupling is the size of eQVzz/h, for the isotope's tabulated quadrupole moment Q (Stone, IAEA, INDC(NDS)-0833, 2021).", "Any hyperfine field from the 4f moments of Ho is left out.", "The remaining notes are on the crystal's structure and ground state.", "Ho is calculated as trivalent, with its 4f electrons held in the core, so their moment and levels are left out. Its PAW file is pslibrary's, regenerated with an added f projector that was set by agreement with VASP.", "The gap in r²SCAN+rVV10 is usually too narrow, but the 4f levels that are left out, above all Pr's and Tb's, can really lie inside a wide gap, and make the real one narrower still."], "structure": {"cell": {"a": 4.085, "c": 20.578}, "sites": [["Na", "3a", 0, 0, 0], ["Ho", "3b", 0, 0, 0.5], ["Se", "6c", 0, 0, 0.2439]], "relaxed_in": "r²SCAN+rVV10", "starting_structure": "a calculated one from the Materials Project"}, "values": {"sites": {"Na": {"Vzz_1e21_V_per_m2": -0.107, "asymmetry": 0.0, "Vzz_axis": "along c", "isotope": "23Na", "quadrupole_coupling_size_MHz": 0.269, "highest_NQR_line_MHz": 0.135}, "Ho": {"Vzz_1e21_V_per_m2": null}, "Se": {"Vzz_1e21_V_per_m2": -0.009, "asymmetry": 0.0}}}, "ground_state": {"method": "r²SCAN+rVV10", "program": "our DFT code", "energy_above_hull_meV_per_atom": 0, "magnetic_order_without_4f_moments": "none"}, "notes_on_the_results": {"notes": ["In 10²¹ V/m², Vzz comes out as +1.28 (asymmetry 0.00) at Ho. That isn't given as a value, since the 4f electrons are frozen as a round shell, which leaves out their own gradient."]}, "run_times": {"this_property": ["Our DFT code, r²SCAN+rVV10 single point with electric field gradients (4 atoms, 400 k-points): 8 s on 4 vCPUs (AMD EPYC)."]}}